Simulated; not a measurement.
{"material": "amorphous Si₆₅Zn₃₅ oxide", "family": "silicate glasses and oxynitrides", "design": {"base": "Si", "second": "Zn", "second_percent": 35, "third": null, "third_percent": 0, "fourth": null, "fourth_percent": 0, "nitrogen": 0}, "nominal_atomic_percent": {"O": 62.26, "Si": 24.53, "Zn": 13.21}, "method": "One cell of this glass, which learned potentials quenched from the melt and DFT then relaxed. One cell's values scatter about the glass's. Springs kept the hot anions from pairing. So fast a quench leaves more disorder than a real glass has, and the composition may really crystallise or unmix. VASP then calculated the cells in r²SCAN+rVV10 at one k-point, without spin. A cell counts as relaxed if no force is over 0.15 eV/Å. A learned potential proposes how the ions follow a strain or a field, and directions in which it slides are pinned. That can leave one cell's modulus a fifth too high. The moduli are Voigt's averages, an upper bound. Neighbours are counted within 1.32 times the cation's usual distance to its three nearest anions, and their means are over the cations. The mean bond length averages each kind of bond's median. The formation energy is from the elements' crystals and molecules, whose runs had their own cutoff and k-meshes, with no correction. The electrons' responses are plain r²SCAN's. The spectrum is of independent electrons on a finer mesh, with the empty bands raised by HSE06's shift. Tauc's line is fitted where α is 30,000 to 200,000 per cm, and no gap is given where it ends well below the cells' lowest transitions. The index is at 633 nm, from ε∞ in a finite field, with that spectrum's dispersion.", "check_against_measurements": {"summary": "Against measurements on dense films and bulk glasses of oxides and oxynitrides, this method's mean error, and its root-mean-square error in a change, were: density 1% low and 5% (45 cases); Young's modulus 18% low and 21% (29 cases); index 1% high and 3% (34 cases); dielectric constant κ 3% low and 37% (76 cases); Tauc gap 13% low and 23% (31 cases, and 1 with no value). Over amorphous materials of all sorts, they were 1% high and 2% for 50 bond lengths, and 1% high and 13% for 53 coordination numbers. No formation energy or thermal conductivity was compared.", "properties": {"density": {"bar": "met", "least_change_taken_as_resolved": "12%"}, "Young's modulus": {"bar": "missed, with an error in a change of 21% (23% among films), against a bar of 11% and 64% for predicting no change", "least_change_taken_as_resolved": "26%"}, "refractive index": {"bar": "missed, with an error in a change of 4.1% among films, against a bar of 3.5% and 19% for predicting no change", "least_change_taken_as_resolved": "7%"}, "dielectric constant κ": {"bar": "missed, with an error in a change of 37% (45% among films), against a bar of 15% and 90% for predicting no change", "least_change_taken_as_resolved": "57%"}, "Tauc gap": {"bar": "missed, with an error in a change of 23%, against a bar of 9% and 39% for predicting no change", "least_change_taken_as_resolved": "26%"}, "mean bond length": {"bar": "missed, with an error in a change of 2.7% among films, against a bar of 2% and 22% for predicting no change", "least_change_taken_as_resolved": "4%"}, "mean coordination number": {"bar": "missed, with an error in a change of 13% (15% among films), against a bar of 10% and 69% for predicting no change", "least_change_taken_as_resolved": "17%"}}}, "atoms_in_the_cell": {"O": 61, "Si": 24, "Zn": 13}, "density_g_per_cm3": 2.864, "youngs_modulus_gpa": 52.461, "mean_coordination": 3.919, "mean_bond_length_angstrom": 1.733, "formation_energy_ev_per_atom": -2.578, "bulk_modulus_gpa": 36.602, "shear_modulus_gpa": 20.799, "failures": [], "structure_from_the_learned_potential": {"cubic_cell_side_angstrom": 11.35, "positions_angstrom": {"O": [[1.632, 1.559, 3.556], [3.459, 3.282, 10.419], [3.337, 4.942, 4.908], [1.025, 1.505, 8.561], [6.934, 1.905, 2.174], [0.26, 4.693, 3.356], [3.894, 3.124, 7.859], [1.217, 2.972, 5.784], [7.633, 4.36, 7.796], [3.766, 6.536, 6.987], [4.783, 7.934, 9.07], [7.052, 6.979, 3.265], [7.516, 5.501, 5.448], [8.508, 10.888, 9.184], [3.439, 1.731, 5.526], [0.726, 10.321, 8.967], [4.529, 2.824, 2.87], [4.541, 5.373, 9.137], [3.584, 7.291, 0.065], [6.51, 4.394, 3.206], [5.461, 0.746, 0.253], [6.457, 2.312, 4.744], [4.916, 6.944, 4.694], [2.057, 0.505, 10.858], [10.633, 3.494, 8.249], [1.362, 0.217, 5.859], [10.028, 8.628, 0.953], [11.251, 5.907, 6.108], [3.916, 11.05, 2.413], [0.715, 3.258, 10.508], [6.372, 6.602, 7.553], [5.824, 0.826, 6.967], [8.986, 5.142, 3.36], [10.248, 3.333, 1.792], [4.24, 9.684, 10.902], [5.93, 3.231, 9.545], [3.305, 10.043, 4.86], [2.931, 6.037, 2.319], [11.304, 7.86, 8.029], [7.912, 0.249, 5.763], [9.023, 6.61, 7.354], [1.838, 9.206, 6.872], [1.134, 7.525, 1.019], [8.006, 1.969, 8.806], [3.228, 0.047, 8.644], [1.97, 5.255, 11.338], [11.008, 7.558, 3.214], [10.224, 1.615, 10.122], [2.223, 2.985, 1.357], [7.124, 10.596, 1.52], [5.21, 9.023, 3.159], [2.246, 7.333, 4.931], [2.259, 8.328, 9.388], [0.711, 9.609, 4.4], [10.157, 8.267, 5.656], [6.8, 8.697, 5.287], [10.369, 5.966, 1.296], [8.169, 1.168, 0.036], [8.295, 4.086, 10.398], [5.622, 11.246, 4.434], [9.467, 9.708, 3.618]], "Si": [[1.85, 1.603, 5.172], [7.503, 5.511, 3.84], [6.031, 7.934, 4.136], [1.811, 10.039, 5.505], [10.689, 8.817, 4.214], [1.18, 8.906, 8.325], [8.754, 0.95, 9.86], [7.491, 3.504, 9.162], [6.875, 0.795, 0.979], [11.342, 2.514, 9.262], [10.465, 7.138, 6.829], [2.103, 3.66, 11.229], [7.659, 5.786, 7.04], [10.954, 7.48, 1.523], [6.414, 0.859, 5.456], [3.68, 8.344, 10.188], [1.722, 0.23, 9.31], [4.447, 3.77, 9.225], [10.267, 4.836, 2.451], [4.882, 6.614, 8.158], [4.439, 10.375, 3.781], [3.526, 6.516, 5.376], [2.422, 6.52, 0.887], [6.106, 2.818, 3.238]], "Zn": [[8.736, 9.644, 1.745], [0.696, 2.893, 2.592], [5.162, 10.007, 1.174], [3.958, 1.161, 7.33], [11.347, 4.104, 6.677], [0.963, 6.168, 4.306], [7.476, 0.138, 7.739], [3.957, 0.274, 10.546], [8.163, 9.887, 5.004], [3.647, 4.494, 2.972], [3.186, 1.463, 2.212], [9.418, 3.185, 0.148], [3.191, 3.623, 6.198]]}}, "structure_relaxed_by_dft": {"cubic_cell_side_angstrom": 11.317, "positions_angstrom": {"O": [[1.623, 1.517, 3.551], [3.455, 3.251, 10.402], [3.321, 4.927, 4.878], [1.03, 1.514, 8.527], [6.925, 1.902, 2.192], [0.266, 4.668, 3.349], [3.875, 3.105, 7.839], [1.217, 2.962, 5.765], [7.616, 4.335, 7.759], [3.738, 6.513, 6.965], [4.759, 7.919, 9.042], [7.043, 6.973, 3.243], [7.491, 5.492, 5.425], [8.486, 10.827, 9.177], [3.44, 1.715, 5.507], [0.705, 10.298, 8.943], [4.507, 2.806, 2.872], [4.509, 5.355, 9.124], [3.592, 7.286, 0.083], [6.486, 4.392, 3.19], [5.445, 0.797, 0.245], [6.435, 2.325, 4.756], [4.912, 6.921, 4.682], [2.018, 0.52, 10.846], [10.594, 3.5, 8.226], [1.365, 0.205, 5.872], [9.967, 8.582, 0.917], [11.215, 5.899, 6.077], [3.906, 11.015, 2.394], [0.712, 3.259, 10.482], [6.337, 6.572, 7.531], [5.808, 0.794, 6.96], [8.97, 5.135, 3.348], [10.209, 3.296, 1.797], [4.225, 9.68, 10.872], [5.919, 3.217, 9.512], [3.314, 10.014, 4.859], [2.897, 6.034, 2.329], [11.256, 7.837, 8.014], [7.907, 0.259, 5.748], [8.982, 6.605, 7.331], [1.839, 9.165, 6.863], [1.129, 7.521, 0.995], [7.991, 1.949, 8.776], [3.219, 0.039, 8.648], [1.984, 5.249, 11.298], [10.968, 7.538, 3.183], [10.206, 1.601, 10.094], [2.214, 2.989, 1.374], [7.092, 10.572, 1.511], [5.201, 8.997, 3.141], [2.241, 7.332, 4.906], [2.24, 8.301, 9.381], [0.718, 9.589, 4.376], [10.125, 8.258, 5.629], [6.789, 8.684, 5.274], [10.363, 5.924, 1.273], [8.153, 1.176, 0.045], [8.284, 4.068, 10.367], [5.625, 11.224, 4.402], [9.45, 9.701, 3.578]], "Si": [[1.845, 1.587, 5.168], [7.486, 5.504, 3.817], [6.021, 7.916, 4.123], [1.816, 9.998, 5.495], [10.662, 8.801, 4.182], [1.166, 8.879, 8.312], [8.735, 0.931, 9.836], [7.479, 3.486, 9.128], [6.851, 0.811, 0.983], [11.31, 2.516, 9.232], [10.425, 7.124, 6.804], [2.1, 3.65, 11.206], [7.629, 5.767, 7.015], [10.913, 7.452, 1.489], [6.401, 0.86, 5.449], [3.668, 8.335, 10.168], [1.706, 0.234, 9.292], [4.434, 3.75, 9.205], [10.243, 4.808, 2.439], [4.849, 6.594, 8.139], [4.433, 10.351, 3.766], [3.513, 6.5, 5.35], [2.416, 6.517, 0.886], [6.084, 2.818, 3.244]], "Zn": [[8.704, 9.622, 1.717], [0.677, 2.851, 2.605], [5.161, 9.949, 1.171], [3.944, 1.133, 7.316], [11.306, 4.091, 6.64], [0.961, 6.159, 4.273], [7.47, 0.11, 7.716], [3.929, 0.315, 10.556], [8.157, 9.867, 4.975], [3.609, 4.468, 2.94], [3.173, 1.453, 2.209], [9.391, 3.143, 0.15], [3.228, 3.611, 6.167]]}}, "run_times": ["melt and quench on the learned potential PET-MAD-S 1.6 (with VASP's single points, to correct its pressure), 6 runs (98 to 101 atoms): 3,765 to 8,318 s each on 4 vCPUs (AMD EPYC, Intel Xeon).", "r²SCAN+rVV10 relaxation in VASP, 6 runs (98 to 101 atoms): 689 to 4,106 s each on 16 vCPUs (AMD EPYC, Intel Xeon).", "r²SCAN response to a field in VASP, 4 runs (98 to 101 atoms): 1,002 to 2,077 s each on 16 vCPUs (AMD EPYC, Intel Xeon).", "r²SCAN+rVV10 force constants in VASP, 4 runs (98 to 101 atoms): 1,300 to 1,923 s each on 16 vCPUs (AMD EPYC).", "r²SCAN+rVV10 elastic constants in VASP, 6 runs (98 to 101 atoms): 1,594 to 3,095 s each on 16 vCPUs (AMD EPYC, Intel Xeon).", "HSE06 levels in VASP, 4 runs (98 to 101 atoms): 125 to 231 s each on 16 vCPUs (AMD EPYC, Intel Xeon).", "r²SCAN optical spectrum in VASP, 4 runs (98 to 101 atoms): 393 to 773 s each on 16 vCPUs (AMD EPYC, Intel Xeon).", "r²SCAN response to a field in VASP (again, by damped steps, as the Born charges had missed their sum rule), 2 runs (98 atoms): 1,152 to 1,429 s each on 16 vCPUs (Intel Xeon)."]}